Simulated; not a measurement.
{"formula": "AgCu2NbSe4", "space_group": "P-42m", "property": "point defect", "of": {"defect": "Se vacancy"}, "method": {"name": "DD-RSH-CAM supercell at one k-point, with the atoms held where r²SCAN+rVV10 left them after a search in PBEsol, and corrected for its size", "program": "VASP 6.6.1, with our DFT code for the band gap and the permittivities, and pydefect 0.10.1 for the correction", "known_error": "Seven anion vacancies' levels were 0.2 eV from measured ones on average."}, "notes": ["Charges from +2 to −2 were calculated, in a supercell of 48 atoms whose images lie 10.0 Å apart. There, at one mean-value k-point, away from Γ, VASP relaxed twelve defect structures with PBEsol, and then, with r²SCAN+rVV10, the best at each charge that the defect held. A relaxation stops, often at its first step in the second functional, once it is predicted to gain under 4 meV more in the first or 8 meV in the second, and that gain is counted. One that runs out of steps may have up to 50 meV left. The size correction (after Kumagai and Oba) uses a static permittivity of 6.4 to 7.2 by axis.", "Only the nearest neighbours are listed, so longer bonds may be left out.", "The remaining notes are on the crystal's structure and ground state.", "r²SCAN+rVV10 puts Cu's and Ag's filled d levels too high, so such a compound's gap is typically 0.6 to 1.1 eV too narrow, and can close."], "caution": "Some of these results are doubtful; see the notes after them.", "values": {"host_band_gap_eV": 2.47, "stable_charges": [1, 0, -1], "transition_levels": [{"charges": "+1/0", "above_valence_band_eV": 0.44, "below_conduction_band_eV": 2.03}, {"charges": "0/-1", "above_valence_band_eV": 2.24, "below_conduction_band_eV": 0.23}]}, "structure": {"cell": {"a": 5.649, "c": 6.034}, "sites": [["Ag", "1a", 0, 0, 0], ["Cu", "2f", 0.5, 0, 0.5], ["Nb", "1c", 0, 0, 0.5], ["Se", "4n", 0.2566, 0.2566, 0.274]], "relaxed_in": "r²SCAN+rVV10", "starting_structure": "a calculated one, made by putting other elements into a structure from the Materials Project or the Crystallography Open Database and relaxing it with the learned potential PET-OMat"}, "ground_state": {"method": "r²SCAN+rVV10", "program": "our DFT code", "energy_above_hull_meV_per_atom": 0, "magnetic_order": "none"}, "notes_on_the_results": {"notes": ["VASP then ran DD-RSH-CAM on five of the defect's structures and on the perfect cell, with the atoms held. Those are the states that were stable in r²SCAN or might become so, and the hybrid hasn't tested any other charge. The valence-band top is the perfect cell's highest level, moved by r²SCAN's step from its k-point to the true top, and the gap of 2.5 eV is DD-RSH-CAM's by our DFT code. DD-RSH-CAM's share of exact exchange falls from 100% at short range to 15% at long range, which is the inverse of the crystal's electronic permittivity, and is half way between at 0.4 Å. Where a band edge is made of d levels whose shell isn't full, DD-RSH-CAM's gap can be far too wide: by 1 to 3 eV in the monoxides from MnO to NiO (Liu et al., 2020, J. Phys.: Condens. Matter 32, 015502). In our tests it is 0.7 eV too wide in TiO₂, whose shell is empty, and in LiCoO₂, whose cobalt has no moment, it is 6.5 eV where HSE06 gives 4.2. In our tests DD-RSH-CAM gives Cu₂O its measured gap, but makes those of CuCl, CuBr and CuI 0.5 to 0.8 eV too wide.", "As the Fermi level rises through the gap, the defect's charge goes from +1 to 0, then −1. (+1/0) lies 0.44 eV above the valence-band top and 2.03 eV below the conduction-band bottom. (0/−1) lies 2.24 eV above the valence-band top and 0.23 eV below the conduction-band bottom.", "Counting from the valence-band top, the study from r²SCAN+rVV10's energies, in HSE06's gap of 2.0 eV, has (+1/0) at 0.31 eV; (0/−1) at 1.75 eV. That puts (+1/0) 1.71 eV and (0/−1) 0.26 eV below HSE06's conduction-band bottom.", "At a charge of +1, with one unpaired electron and 78% of the atoms' spin on one Nb, its 2 nearest Cu (at first 2.42 Å away) move about 0.35 Å outwards, its nearest Nb (at first 2.46 Å away) moves about 0.1 Å outwards, and its nearest Ag (at first 2.63 Å away) moves about 0.15 Å outwards. At a charge of 0, one Ag atom nearby moves 1.1 Å towards the site, and then has 1 Nb at 2.78 Å, 2 Cu at 2.90 to 2.99 Å and 3 Se at 2.94 to 3.09 Å. At a charge of −1, with one unpaired electron and 64% of the atoms' spin on one Nb, one Ag atom nearby moves 1.3 Å towards the site, and then has 1 Nb at 2.76 Å, 2 Cu at 2.82 to 2.84 Å and 3 Se at 3.07 to 3.20 Å.", "At a charge of 0, DD-RSH-CAM leaves a force of 1.1 eV/Å, net of any in the perfect cell, on an atom, so that state might gain up to some tenths of an eV by relaxing."]}, "run_times": {"this_property": ["Our DFT code, r²SCAN DFPT permittivity and Born charges with their ground state (8 atoms, 5×5×5 k-mesh, further k-points of its own for the field's response): 19 s on 16 vCPUs (AMD EPYC).", "Our DFT code, RPA@r²SCAN dielectric matrix at one q-point with its ground state (8 atoms, 2 k-points, 803 empty bands, 150 eV screening cutoff): 17 s on 16 vCPUs (Intel Xeon).", "Our DFT code, DD-RSH-CAM single point (8 atoms, 5×5×5 k-mesh): 1.7 min on 16 vCPUs (Intel Xeon).", "Our DFT code, DD-RSH-CAM's screened stand-in single point with band energies (8 atoms, 5×5×5 k-mesh, bands at 8 k-points): 5.2 min on 16 vCPUs (Intel Xeon).", "Our DFT code, r²SCAN single point, 2 runs (8 atoms): 7 s (48 k-points) and 19 s (192 k-points) on 4 vCPUs (AMD EPYC).", "Our DFT code, r²SCAN single point with band energies, 2 runs (8 atoms, 48 k-points): 14 s (bands at 20 k-points) and 38 s (bands at 41 k-points) on 4 vCPUs.", "Our DFT code, HSE06 single point with band energies (8 atoms, 5×5×5 k-mesh, bands at 7 k-points): 2.3 min on 16 vCPUs (Intel Xeon).", "Our DFT code, r²SCAN single point with band energies (8 atoms, 5×5×5 k-mesh, bands at 4 k-points): 8 s on 4 vCPUs (AMD EPYC).", "Our DFT code, r²SCAN DFPT Γ-point phonons, permittivity and Born charges with their ground state (8 atoms, 5×5×5 k-mesh, further k-points of its own for the field's response): 36 s on 16 vCPUs (Intel Xeon).", "pydefect, finite-size charge corrections, 17 runs: 1 to 3 s each on 4 vCPUs (AMD EPYC), summing to 37 s.", "Its runs, timed or not, include those on the perfect crystal, and the semilocal search for the defect's structures."]}}